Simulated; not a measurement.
{"formula": "YScGe2O7", "space_group": "C2", "property": "Pockels effect", "method": {"name": "r²SCAN perturbation theory for χ⁽²⁾, the Raman tensors, the Born charges and the vibrations at Γ, in a clamped cell at 0 K and at low optical frequency", "program": "The DFT code, with our own scripts for combining those by Veithen, Gonze and Ghosez's formula", "known_error": "In our tests on ten bulk crystals with gaps over 1.5 eV in r²SCAN, a main entry was typically 16% from the measured one and 0.6 to 1.3 times it, but three or four times off against films of AlN and GaN, and other entries were rougher."}, "notes": ["r is in Voigt's notation, with x along a, y along b and z normal to both. Symmetry gives the entries that aren't listed, and all change sign in the inverted crystal.", "Each largest value is over all polarisations of the light and directions of the field. The field's sense, which isn't given, is the one that makes r positive, and its parts' signs follow that.", "A field E changes the refractive index n by −n³rE/2.", "The electrons' and the ions' parts are given for the six largest entries only.", "The remaining notes are on the crystal's structure and ground state.", "The gap in r²SCAN is typically 20 to 30% too narrow, by our tests."], "structure": {"cell": {"a": 6.824, "b": 8.824, "c": 4.885, "beta": 101.49}, "sites": [["Y", "2a", 0, 0, 0], ["Sc", "2a", 0, 0.6088, 0], ["Ge", "4c", 0.2279, 0.292, 0.4137], ["O", "2b", 0, 0.2335, 0.5], ["O", "4c", 0.1023, 0.7995, 0.2692], ["O", "4c", 0.214, 0.4584, 0.2174], ["O", "4c", 0.2384, 0.6359, 0.7938]], "relaxed_in": "r²SCAN", "starting_structure": "a calculated one from the Alexandria database"}, "values": {"largest_r_pm_per_V": 2.05, "largest_n3r_pm_per_V": 13.0, "largest_n3r_over_the_permittivity_along_the_field_pm_per_V": 1.24, "of_the_largest_r": {"light_polarised": "at θ = 46° from z and φ = 121° from x", "field": "at θ = 40° from z and φ = 80° from x", "electrons_part_pm_per_V": 0.15, "ions_part_pm_per_V": 1.89, "clamped_permittivity_along_the_field": 10.8, "vibrations_that_give_most": [{"frequency_cm-1": 92, "part_pm_per_V": 0.59, "kinetic_energy": "51% on O, 35% on Y and 12% on Ge"}, {"frequency_cm-1": 273, "part_pm_per_V": 0.4, "kinetic_energy": "54% on O, 32% on Sc and 13% on Ge"}]}, "of_the_largest_n3r_over_the_permittivity": {"light_polarised": "at θ = 45° from z and φ = 125° from x", "field": "at θ = 55° from z and φ = 79° from x", "refractive_index": 1.849, "r_pm_per_V": 1.99, "electrons_part_pm_per_V": 0.14, "ions_part_pm_per_V": 1.85, "clamped_permittivity_along_the_field": 10.1, "vibrations_that_give_most": [{"frequency_cm-1": 92, "part_pm_per_V": 0.44, "kinetic_energy": "51% on O, 35% on Y and 12% on Ge"}, {"frequency_cm-1": 401, "part_pm_per_V": 0.37, "kinetic_energy": "88% on O and 11% on Ge"}]}, "r_pm_per_V": {"r43": -1.49, "r32": -1.34, "r61": 1.25, "r52": 0.71, "r22": -0.66, "r63": 0.65, "r41": 0.39, "r12": -0.17}, "electrons_parts_pm_per_V": {"r43": -0.1, "r32": -0.1, "r61": 0.3, "r52": 0.18, "r22": 0.14, "r63": 0.18}, "ions_parts_pm_per_V": {"r43": -1.39, "r32": -1.24, "r61": 0.95, "r52": 0.53, "r22": -0.8, "r63": 0.47}, "refractive_indices_for_light_polarised": {"at θ = 15° from z and φ = 180° from x": 1.839, "along b": 1.862, "at θ = 75° from z and φ = 0° from x": 1.885}}, "ground_state": {"method": "r²SCAN", "program": "dft", "energy_above_hull_meV_per_atom": 7, "magnetic_order": "none"}, "notes_on_the_results": {"notes": ["The electrons' response keeps r²SCAN's own gap, which is about 4.8 eV on its k-mesh, though a mesh can miss the band edges. The cell is clamped, as above its acoustic resonances, so the part that a piezoelectric strain adds is left out.", "The product n³r is largest for about the same light and field as r."]}, "run_times": {"this_property": ["r²SCAN DFPT Raman tensors and χ⁽²⁾ with their ground state (11 atoms, 36 k-points, 80-point k-mesh for the density and further k-points of its own for the field's response): 25 s on 16 vCPUs (AMD EPYC).", "r²SCAN DFPT Γ-point phonons, permittivity and Born charges with their ground state (11 atoms, 75 k-points, further k-points of its own for the field's response): 18 s on 16 vCPUs (AMD EPYC).", "Together these used 11 vCPU-minutes."]}}